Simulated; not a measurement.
{"formula": "AgAuSn3", "space_group": "C2/c", "property": "plasma frequency and Fermi velocity", "method": {"name": "r²SCAN", "program": "The DFT code and BoltzTraP2 26.3.1", "known_error": "In our tests on 28 metals, its plasma frequencies missed the measured ones by 13% in the median and were mostly too high, most of all in the magnets Fe and FeSn, at 1.7 and 2.6 times the measured."}, "notes": ["BoltzTraP2 interpolated the bands from 6954 irreducible k-points. The sums over the Fermi surface are at 300 K, without spin–orbit coupling. The plasma frequency is Drude's, unscreened. All electrons are taken to have one mean free path λ, which isn't calculated. Correlations that make electrons heavier are left out.", "The remaining notes are on the crystal's structure and ground state.", "r²SCAN puts grey tin, the reference for Sn, about 0.1 eV per atom too far below white tin, the metal (against the real difference in Mehl et al., arXiv:2010.07168). So a metal's formation energy can be about 0.1 eV too high for each Sn atom, as our fit to measured intermetallics also finds, with a wide scatter. That changes its energy above the hull only where elemental Sn is a competing phase."], "values": {"plasma_frequency_eV": 3.92, "rms_fermi_velocity_1e5_m_per_s": 6.54, "resistivity_times_mean_free_path_1e-16_ohm_m2": 22.4, "lowest_plasma_frequency_eV": 3.6, "highest_plasma_frequency_eV": 4.44, "resistivity_times_mean_free_path_along_best_axis_1e-16_ohm_m2": 18.4, "resistivity_times_mean_free_path_along_worst_axis_1e-16_ohm_m2": 25.2}, "structure": {"cell": {"a": 12.268, "b": 6.647, "c": 11.925, "beta": 103.58}, "sites": [["Ag", "8f", 0.1363, 0.0543, 0.6405], ["Au", "4c", 0.25, 0.25, 0], ["Au", "4e", 0, 0.2438, 0.25], ["Sn", "8f", 0.026, 0.2829, 0.0188], ["Sn", "8f", 0.1329, 0.3956, 0.7831], ["Sn", "8f", 0.2076, 0.1164, 0.3843]], "relaxed_in": "r²SCAN", "starting_structure": "a calculated one from the Alexandria database"}, "ground_state": {"method": "r²SCAN", "program": "dft", "energy_above_hull_meV_per_atom": 80, "magnetic_order": "none"}, "notes_on_the_results": {"notes": ["The plasma frequency is 4.44 eV at 16° from [101], 3.66 along b and 3.60 at 14° from [10−1], with a root mean square of 3.92. On their own k-mesh, these sums have 0.32 states per eV and atom at the Fermi level.", "The resistivity times λ is 18.4 × 10⁻¹⁶ Ω m² at 14° from [101], 25.0 along b and 25.2 at 13° from [10−1], with a harmonic mean of 22.4."]}, "run_times": {"this_property": ["r²SCAN single point with band energies, 24 runs (20 atoms, 100 k-points): from 53 s (bands at 141 k-points) to 5.0 min (bands at 643 k-points) on 16 vCPUs, summing to 58 min.", "BoltzTraP2, band interpolation and Boltzmann transport, 5 runs (20 atoms, 8 bands): from 2 s (57 irreducible k-points) to 46 s (2,573 irreducible k-points) on 4 vCPUs (AMD EPYC), summing to 64 s.", "BoltzTraP2, band interpolation and Boltzmann transport (20 atoms, 8 bands, 6,954 irreducible k-points): 1.9 min on 32 vCPUs (Intel Xeon).", "Together these used 16 vCPU-hours."]}}